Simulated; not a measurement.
{"formula": "Y3Ni4Ga4", "space_group": "I-43m", "property": "magnetic ground state among collinear orders", "method": {"name": "r²SCAN", "program": "dft", "known_error": "On metals of V to Ni other than oxides and halides in our tests, it told rightly whether a magnet has a net moment or is an antiferromagnet in 82 of 96, made strong magnets' net moments 14% too large on average, and gave moments to 13 of 22 that have no magnetic order. Its competing phases and elements may have used any of our builds. Put on one zero, their energies agreed within 0.13 meV per atom in nine of ten, but about one magnetic run in fifty ended in another state."}, "notes": ["The moments are spins alone, and a site's is that within a sphere whose radius is about 0.4 of its atom's shortest bond.", "The polarisation is averaged over about 0.1 eV.", "Moments that are too large can reverse the polarisation's sign, as they do in iron.", "In our tests r²SCAN made most magnetic metals' net moments too large, a few by over half. A weak moment can be several times too large, and even a large one may not be real."], "caution": "Some of these results are doubtful; see the notes after them.", "values": {"magnetic_order": "ferromagnetic", "kind_of_order_is_decided_in_this_method": true, "net_moment_μB_per_formula_unit": 1.56, "magnetisation_T": 0.095, "site_moments_μB": {"Y": 0.08, "Ni": 0.3}, "spin_polarisation_at_fermi_level_percent": 43, "list_of_orders": [{"order": "parallel spins", "energy_meV_per_magnetic_atom": 0}, {"order": "spins opposed in half of the Ni–Ni pairs at 4.48 Å", "energy_meV_per_magnetic_atom": 13.1}, {"order": "no moments", "energy_meV_per_magnetic_atom": 24}]}, "structure": {"cell": {"a": 7.269}, "sites": [["Y", "6b", 0, 0.5, 0.5], ["Ni", "8c", 0.1225, 0.1225, 0.1225], ["Ga", "8c", 0.3032, 0.3032, 0.3032]], "relaxed_in": "r²SCAN", "starting_structure": "a calculated one from the Alexandria database"}, "ground_state": {"method": "r²SCAN", "program": "dft", "energy_above_hull_meV_per_atom": 51}, "notes_on_the_results": {"notes": ["By their coarse meshes of k-points, the list's energies can be several meV off.", "Another structure of this formula, one from Alexandria in space group Immm, lies 7 meV per atom below the crystal.", "DFT often gives a metal weak moments that the real one lacks, so this one's may not be real.", "This is the lowest state found from seven collinear starts. The list's distances and energies, per Ni, are from rougher runs with fewer k-points, on the structure relaxed from parallel spins. With the two compared states relaxed and with the full k-points, the best other state lies 12.6 meV per Ni higher."]}}